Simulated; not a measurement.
{"formula": "Tl2PaI2Br4", "space_group": "C2/m", "property": "refractive index and optical absorption", "method": {"name": "r²SCAN+rVV10 by independent particles, moved to HSE06's gap, without excitons, local fields, phonons or spin–orbit coupling", "program": "dft", "known_error": "We have no test on magnets, and in our tests on 54 other crystals with direct gaps over 1.2 eV, it missed the refractive index measured below the gap by 3% on average."}, "notes": ["Spin–orbit coupling, which is left out, splits a partly filled f shell, and may change the gap and this spectrum markedly.", "The onsets share the error of HSE06's gap. We have no test on such magnets, and in our tests on four magnetic dioxides of actinides HSE06 missed the measured gap by 0.3 eV on average.", "Coordinates of k are in the reciprocal axes of the conventional cell.", "The remaining notes are on the crystal's structure and ground state.", "Few compounds of Pa have been made, so a missing competing phase is likelier than usual.", "A partly filled 5f shell has several states in r²SCAN, and a calculation can end in one that is up to 0.1 eV per atom above the lowest, with another gap and another ranking of the magnetic orders.", "r²SCAN puts the filled 5f levels of protactinium too high and the empty ones too low, so the real gap may be much wider than r²SCAN's, as it was by 1.5 to 2 eV in our tests of three dioxides.", "With spin–orbit coupling a gap in r²SCAN+rVV10 is usually too narrow, so it needn't be nearer the real one than the gap without.", "r²SCAN+rVV10 can choose the wrong magnetic order, or give one to a crystal that really has none."], "caution": "Some of these results are doubtful; see the notes after them.", "structure": {"cell": {"a": 13.979, "b": 7.565, "c": 7.7, "beta": 124.47}, "sites": [["Tl", "4i", 0.2436, 0, 0.7923], ["Pa", "2a", 0, 0, 0], ["I", "4i", 0.2569, 0, 0.351], ["Br", "8j", 0.0449, 0.2554, 0.7938]], "relaxed_in": "r²SCAN+rVV10", "starting_structure": "a calculated one from the Alexandria database"}, "values": {"refractive_index_at_long_wavelengths": 1.98, "electronic_permittivity": 3.9, "refractive_index_at_589_nm": 2.02, "refractive_index_at_589_nm_by_polarisation": {"along b": 2.01, "nearly perpendicular to the bc plane": 2.03, "at 9° from c": 2.04}, "birefringence_at_long_wavelengths": 0.027, "birefringence_at_589_nm": 0.03, "abbe_number": 28, "onset_of_direct_absorption_at_1_per_μm_eV": 4.12, "onset_above_band_gap_eV": 1.04, "onset_of_direct_absorption_at_10_per_μm_eV": 5.54, "direct_absorption_at_589_nm_per_μm": 0, "efficiency_of_an_ideal_solar_cell_0.5_μm_thick_by_direct_absorption_percent": 0.4}, "ground_state": {"method": "r²SCAN+rVV10", "program": "dft", "energy_above_hull_meV_per_atom": 16, "magnetic_order": "ferromagnetic", "kind_of_order_is_decided_in_this_method": false}, "notes_on_the_results": {"notes": ["Every transition is moved up by 2.00 eV, which makes the least direct gap 3.10 eV, as in HSE06. That is also its band gap, to within 0.02 eV.", "The transition across r²SCAN+rVV10's least direct gap, at the zone-boundary point k = (0, 0, 0.5), is forbidden or nearly so: its Kane energy 2|p|²/m is under 0.01 eV. The first transition at that point whose mean Kane energy is 1 eV or more lies 2.66 eV higher.", "Direct absorption that is under 1 per μm, but can still matter in a thick piece, begins at the least direct gap of 3.10 eV.", "Some polarisation reaches 1 per μm at 4.09 eV, and at 4.36 eV all of them do, a spread of 0.27 eV. The first polarisation lies at 20° from a and the last at 61° from c, 84° apart.", "Up to 10 eV, the mean ε₂, smoothed by 0.1 eV, has peaks of 0.17 at 4.4 eV, 7.9 at 7.7 eV and 4.7 at 9.3 eV.", "Sunlight (AM1.5G) offers 1.4 mA/cm² above the band gap of 3.09 eV, of which a film 500 nm thick on a mirror, with no reflection at its front, absorbs 0.2. With only the radiative loss of a perfect absorber with that gap, a film's efficiency would be 0.4%. That is as uncertain as the absorption near the edge.", "The shift exceeds the gap that it corrects, so the strength of the absorption near the edge is uncertain. Where that absorption is strong, the index is uncertain too, even at long wavelengths. In a magnet one shift for all transitions is crude, and those within an ion's own shell, which colour many such crystals, are missing. With Tl and Pa, spin–orbit coupling could lower the edge by anything from almost nothing to about 1.2 eV, and no value from this spectrum is corrected for that. If p, d or f levels of Tl, Pa and I form a band edge, spin–orbit coupling mixes them, which can brighten a weak or forbidden transition, though not one that parity forbids, and can shrink the spread between polarisations. r²SCAN+rVV10 misplaces the f levels of Pa, so the transitions from or to them are unreliable.", "The remaining notes are on the crystal's structure and ground state.", "The ground state's moments on protactinium are the spins alone, without the orbital moments that spin–orbit coupling brings. The real moments on protactinium, and their order, may be quite different, or they may vanish.", "The magnetic order is undecided, since the lowest states are too close to rank with confidence. The spins lie 7.6 Å or more apart and hardly couple, so they would be paramagnetic at all but the lowest temperatures.", "The gap depends on the order: in r²SCAN+rVV10 and on the same k-points, another state, with opposed spins and no net moment, has a gap that is 0.07 eV wider."]}, "run_times": {"this_property": ["HSE06 single point with band energies, 2 runs (9 atoms, 3×3×3 k-mesh, bands at 6 k-points, spin-polarised): 3.5 to 4.6 min each on 16 vCPUs (Intel Xeon).", "PBEsol+U single point, 2 runs (9 atoms, 2×2×2 k-mesh, spin-polarised): 6 to 14 s each on 4 vCPUs (AMD EPYC).", "PBEsol+U search for the lowest filling of the orbitals (9 atoms, 2×2×2 k-mesh, spin-polarised, light settings): 9 s on 4 vCPUs (AMD EPYC).", "r²SCAN+rVV10 single point with independent-particle optics, 2 runs (9 atoms, 128 k-points, spin-polarised): 71 s (1 k-point for the optics, 28 empty bands) and 7.2 min (69 empty bands, k·p interpolation between the k-points) on 16 vCPUs (Intel Xeon).", "Together these used 4.4 vCPU-hours."]}}